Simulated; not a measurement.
{"formula": "SrGeRuO6", "space_group": "P-31c", "property": "altermagnetism and spin splitting", "method": {"name": "r²SCAN", "program": "dft", "known_error": "Its classing of a given order agreed with a second analysis for all 137 antiferromagnets in our tests, so it is as sure as the calculated order and structure."}, "notes": ["These values belong to the calculated collinear order, which may well not be the real one, and another order would have others.", "The remaining notes are on the crystal's structure and ground state.", "r²SCAN can choose the wrong magnetic order, or give one to a crystal that really has none."], "caution": "The crystal's structure or ground state is in some doubt; see the notes after the results.", "structure": {"cell": {"a": 5.073, "c": 10.736}, "sites": [["Sr", "2b", 0, 0, 0], ["Ge", "2c", "1/3", "2/3", 0.25], ["Ru", "2d", "2/3", "1/3", 0.25], ["O", "12i", 0.0026, 0.3878, 0.1505]], "relaxed_in": "r²SCAN", "starting_structure": "a calculated one from the Alexandria database"}, "values": {"is_altermagnet": false, "largest_spin_moment_within_a_sphere_μB": 0.96}, "ground_state": {"method": "r²SCAN", "program": "dft", "energy_above_hull_meV_per_atom": 52, "magnetic_order": "antiferromagnetic"}, "notes_on_the_results": {"notes": ["In the calculated order, spins are opposed in 2/3 of the Ru–Ru pairs at 5.07 Å and in half at 6.12 Å. The real crystal's pattern can be another.", "It isn't an altermagnet, since a translation takes one spin's atoms to the other's, which makes the two spins' bands the same at every k-point. None of the orders that were searched is one.", "The remaining notes are on the crystal's structure and ground state.", "A distortion to a lower symmetry strains the crystal by up to 2.6% and shifts atoms by up to 0.09 Å, which is averaged out in the structure that is given.", "Without a U, the gap in r²SCAN of a compound with moments on an open d shell can be several times too narrow.", "The ground state leaves out spin–orbit coupling, which is strong on Ru, and can change or remove the moments, and with them the order and any gap."]}}